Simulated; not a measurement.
{"formula": "Cu3VSe4", "space_group": "P-43m", "property": "point defect", "of": {"defect": "interstitial H"}, "method": {"name": "HSE06 supercell at one k-point, with the atoms held where r²SCAN left them after a search in PBEsol, and corrected for its size", "program": "VASP 6.6.1, with our DFT code for the band gap and the permittivities, and pydefect 0.10.1 for the correction", "known_error": "This sort of defect wasn't checked systematically, but donors' levels deeper than 0.1 eV were 0.3 eV from measured ones on average, and anion vacancies' 0.5 eV."}, "notes": ["Charges from +1 to −1 were calculated, in a supercell of 48 atoms whose images lie 9.7 Å apart. There, at one mean-value k-point, away from Γ, VASP relaxed ten defect structures with PBEsol, and then, with r²SCAN, the best at each charge that the defect held. A relaxation stops, often at its first step in the second functional, once it is predicted to gain under 4 meV more in the first or 8 meV in the second, and that gain is counted. One that runs out of steps may have up to 50 meV left. The size correction (after Kumagai and Oba) uses a static permittivity of 8.1.", "Only its likeliest places were calculated, so a lower one may have been missed. Only the nearest neighbours are listed, so longer bonds may be left out.", "The remaining notes are on the crystal's structure and ground state.", "r²SCAN puts Cu's and Ag's filled d levels too high, so such a compound's gap is typically 0.6 to 1.1 eV too narrow, and can close."], "structure": {"cell": {"a": 5.582}, "sites": [["Cu", "3c", 0, 0.5, 0.5], ["V", "1b", 0.5, 0.5, 0.5], ["Se", "4e", 0.2573, 0.2573, 0.2573]], "relaxed_in": "r²SCAN", "starting_structure": "a calculated one from the Materials Project"}, "values": {"host_band_gap_eV": 1.73, "stable_charges": [1, 0, -1], "transition_levels": [{"charges": "+1/0", "above_valence_band_eV": 0.36, "below_conduction_band_eV": 1.37}, {"charges": "0/-1", "above_valence_band_eV": 1.61, "below_conduction_band_eV": 0.12}]}, "ground_state": {"method": "r²SCAN", "program": "our DFT code", "energy_above_hull_meV_per_atom": 0, "magnetic_order": "none"}, "notes_on_the_results": {"notes": ["VASP then ran HSE06 on three of the defect's structures and on the perfect cell, with the atoms held. Those are the states that were stable in r²SCAN or might become so, and the hybrid hasn't tested any other charge. The valence-band top is the perfect cell's highest level, moved by r²SCAN's step from its k-point to the true top, and the gap of 1.7 eV is HSE06's by our DFT code.", "As the Fermi level rises through the gap, the defect's charge goes from +1 to 0, then −1. (+1/0) lies 0.36 eV above the valence-band top and 1.37 eV below the conduction-band bottom. (0/−1) lies 1.61 eV above the valence-band top and 0.12 eV below the conduction-band bottom.", "Counting from the valence-band top, the study from r²SCAN's energies, in the same gap, has (+1/0) at 0.76 eV; (0/−1) at 1.31 eV.", "At a charge of +1, it has 1 Se at 1.55 Å and 1 Cu at 1.66 Å. At a charge of 0, with one unpaired electron and 80% of the atoms' spin on one V, it has 1 Se at 1.58 Å and 1 Cu at 1.72 Å. At a charge of −1, it has 1 V at 1.64 Å."]}, "run_times": {"this_property": ["Our DFT code, r²SCAN single point (8 atoms, 54 k-points): 7 s on 4 vCPUs (AMD EPYC).", "Our DFT code, HSE06 single point with band energies (8 atoms, 5×5×5 k-mesh, bands at 4 k-points): 63 s on 16 vCPUs (AMD EPYC).", "Our DFT code, r²SCAN single point with band energies (8 atoms, 108 k-points, bands at 4 k-points): 13 s on 4 vCPUs (Intel Xeon).", "Our DFT code, r²SCAN DFPT Γ-point phonons, permittivity and Born charges with their ground state (8 atoms, 128 k-points, further k-points of its own for the field's response): 59 s on 4 vCPUs (AMD EPYC 9R45).", "pydefect, finite-size charge corrections, 12 runs: 2 to 4 s each on 4 vCPUs, summing to 36 s.", "Its runs, timed or not, include those on the perfect crystal, and the semilocal search for the defect's structures."]}}